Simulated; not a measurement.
{"formula": "LuTa3O9", "space_group": "P2_1/m", "property": "quasiparticle band gap", "method": {"name": "G₀W₀ from r²SCAN with the DFT code's correction for the incomplete basis and the self-energy's off-diagonal terms, without phonons or spin–orbit coupling, but for the values that name the coupling", "program": "The DFT code, with the basis correction and the off-diagonal terms from", "known_error": "In our tests on 3 compounds of Lu, G₀W₀ from r²SCAN with the basis correction and the self-energy's diagonal alone was 0.5 eV (8%) wider than the one measured band gap, of 5.79 eV. It lay from 0 to 0.12 eV below the 2 measured optical gaps, which excitons can lower, and differed from them by 4% in the median. Spin–orbit coupling was included in 2 of those tests. This record also has the off-diagonal terms, which usually narrow the gaps of Lu's oxides. With them and with spin–orbit coupling, in one compound of Lu, G₀W₀ from r²SCAN was 0.1 eV (1%) wider than the one measured band gap, of 5.79 eV."}, "notes": ["For the gap with spin–orbit coupling, each band edge is moved as the coupling moves it in r²SCAN.", "r²SCAN puts lutetium's filled 4f level too high, so the change that the coupling makes there may be far too large.", "Excitons absorb light below this gap: by some tens of meV in a covalent semiconductor, by up to several tenths of an eV in an oxide, and by 1 to 4 eV where molecular ions or separate groups, such as NO₂⁻ or VO₄³⁻, hold them.", "Coordinates of k are in the reciprocal axes of the conventional cell."], "caution": "The crystal's structure or ground state is in some doubt; see the notes after the results.", "structure": {"cell": {"a": 5.192, "b": 7.406, "c": 8.219, "beta": 92.52}, "sites": [["Lu", "2e", 0.0325, 0.25, 0.4344], ["Ta", "2a", 0, 0, 0], ["Ta", "4f", 0.4715, 0.0079, 0.6968], ["O", "2e", 0.1049, 0.25, 0.9771], ["O", "2e", 0.3269, 0.25, 0.651], ["O", "2e", 0.4158, 0.25, 0.313], ["O", "4f", 0.1443, 0.5673, 0.7829], ["O", "4f", 0.2557, 0.5461, 0.4669], ["O", "4f", 0.3292, 0.5588, 0.1187]], "relaxed_in": "r²SCAN", "starting_structure": "a calculated one from the Materials Project"}, "values": {"band_gap_eV": 5.19, "gap_type": "indirect", "valence_top_at": "Γ", "conduction_bottom_at": "zone-boundary point k = (0, 0, 0.5)", "least_direct_gap_eV": 5.3, "least_direct_gap_at": "Γ", "numerical_error_eV": 0.25, "quasiparticle_weight_at_valence_top": 0.76, "quasiparticle_weight_at_conduction_bottom": 0.81, "gap_between_the_same_states_in_r²SCAN_eV": 3.94, "gap_between_the_same_states_with_bare_exchange_eV": 14.2, "band_gap_with_spin_orbit_eV": 5.14, "least_direct_gap_with_spin_orbit_eV": 5.24}, "ground_state": {"method": "r²SCAN", "program": "dft", "energy_above_hull_meV_per_atom": 5, "band_gap_eV": 3.94, "band_gap_with_spin_orbit_eV": 3.88, "magnetic_order": "none"}, "notes_on_the_results": {"notes": ["On 24 k-points, with the screening and the empty bands cut off at 100 eV, G₀W₀'s gap is an unconverged 5.00 eV between the two states that form the edges with the basis correction, but before the bands mix. Extrapolating the mesh, from 12 and 24 points, changes that by 0.00 eV. The DFT code's own correction for the incomplete basis, taken from two further runs on that finer mesh, one without it and one with it and with the program's own choice of bands and screening cutoff, changes it by +0.21 eV. The self-energy's off-diagonal terms, which let the bands mix, are from one more run on that mesh, and change the gap by −0.02 eV. An edge lies between the mesh's points, where the correction is interpolated. The numerical error is about ±0.25 eV, mostly from the basis. The basis's share of that error isn't measured for this crystal, but is taken as 40% of the correction, and at least 0.25 eV. That of the mixing isn't estimated, and is left out.", "Where r²SCAN mixes Lu's filled 4f levels into the valence top, the off-diagonal terms can undo part of that and raise the top, though no second code has checked by how much.", "The weights Z, the gaps between the same states and any remark on the bands' order are for the states before they mix.", "The compact f levels of Lu converge very slowly with the basis in GW, so where they form a band edge, the gap rests on the DFT code's correction for that basis, and may be off by a few tenths of an eV. Its accuracy isn't established for Lu, where the error may be larger.", "The quasiparticle equation is linearised, but for the off-diagonal terms' effect, which is the difference between its roots with and without them. The weights Z are from the runs without the basis correction.", "The DFT code gives the quasiparticle levels and their correction for the basis, and our own scripts extrapolate them in k-points and interpolate them onto a denser mesh of k-points.", "The remaining notes are on the crystal's structure and ground state.", "Learned potentials relaxed some other structures of this formula and put them higher, and DFT didn't calculate them, so one may still be lower."]}, "run_times": {"this_property": ["G₀W₀@r²SCAN quasiparticle energies with their ground state, 2 runs (26 atoms, 835 bands, 100 eV screening cutoff): 25 s (12 k-points) and 4.9 min (24 k-points) on 16 vCPUs.", "r²SCAN single point with band energies (26 atoms, 36 k-points, bands at 11 k-points): 48 s on 4 vCPUs (AMD EPYC 7R43).", "G₀W₀@r²SCAN quasiparticle energies without the basis correction, with their ground state (26 atoms, 24 k-points, 835 bands, 100 eV screening cutoff): 2.9 min on 4 vCPUs (Intel Xeon).", "G₀W₀@r²SCAN quasiparticle energies with the basis correction, with their ground state (26 atoms, 24 k-points, 612 bands, 100 eV screening cutoff): 3.2 min on 4 vCPUs (Intel Xeon).", "G₀W₀@r²SCAN quasiparticle energies with the basis correction and off-diagonal terms, with their ground state (26 atoms, 24 k-points, 612 bands, 100 eV screening cutoff): 7.1 min on 4 vCPUs (Intel Xeon).", "r²SCAN+SOC single point with band energies (26 atoms, 36 k-points, with a search for the band edges over many further k-points): 79 s on 16 vCPUs (Intel Xeon).", "Together these used 2.7 vCPU-hours."]}}